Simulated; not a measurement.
{"material": "amorphous Si₆₅B₃₅ oxide", "family": "silicate glasses and oxynitrides", "design": {"base": "B", "second": "Si", "second_percent": 65, "third": null, "third_percent": 0, "fourth": null, "fourth_percent": 0, "nitrogen": 0}, "nominal_atomic_percent": {"B": 12.39, "O": 64.6, "Si": 23.01}, "method": "One cell of this glass, which learned potentials quenched from the melt and DFT then relaxed. One cell's values scatter about the glass's. Springs kept the hot anions from pairing. So fast a quench leaves more disorder than a real glass has, and the composition may really crystallise or unmix. VASP then calculated the cells in r²SCAN+rVV10 at one k-point, without spin. A learned potential proposes how the ions follow a strain or a field, and directions in which it slides are pinned. That can leave one cell's modulus a fifth too high. The moduli are Voigt's averages, an upper bound. Neighbours are counted within 1.32 times the cation's usual distance to its three nearest anions, and their means are over the cations. The mean bond length averages each kind of bond's median. The formation energy is from the elements' crystals and molecules, with no correction. The electrons' responses are plain r²SCAN's. The spectrum is of independent electrons on a finer mesh, with the empty bands raised by HSE06's shift. Tauc's line is fitted where α is 30,000 to 200,000 per cm, and no gap is given where it ends well below the cells' lowest transitions. The index is at 633 nm, from ε∞ in a finite field, with that spectrum's dispersion.", "check_against_measurements": {"summary": "Against measurements on dense films and bulk glasses of oxides and oxynitrides, this method's mean error, and its root-mean-square error in a change, were: density 1% low and 5% (45 cases); Young's modulus 18% low and 21% (29 cases); index 1% high and 3% (34 cases); dielectric constant κ 3% low and 37% (76 cases); Tauc gap 13% low and 23% (31 cases, and 1 with no value). Over amorphous materials of all sorts, they were 1% high and 2% for 50 bond lengths, and 1% high and 13% for 53 coordination numbers. No formation energy or thermal conductivity was compared.", "properties": {"density": {"bar": "met", "least_change_taken_as_resolved": "12%"}, "Young's modulus": {"bar": "missed, with an error in a change of 21% (23% among films), against a bar of 11% and 64% for predicting no change", "least_change_taken_as_resolved": "26%"}, "refractive index": {"bar": "missed, with an error in a change of 4.1% among films, against a bar of 3.5% and 19% for predicting no change", "least_change_taken_as_resolved": "7%"}, "dielectric constant κ": {"bar": "missed, with an error in a change of 37% (45% among films), against a bar of 15% and 90% for predicting no change", "least_change_taken_as_resolved": "57%"}, "Tauc gap": {"bar": "missed, with an error in a change of 23%, against a bar of 9% and 39% for predicting no change", "least_change_taken_as_resolved": "26%"}, "mean bond length": {"bar": "missed, with an error in a change of 2.7% among films, against a bar of 2% and 22% for predicting no change", "least_change_taken_as_resolved": "4%"}, "mean coordination number": {"bar": "missed, with an error in a change of 13% (15% among films), against a bar of 10% and 69% for predicting no change", "least_change_taken_as_resolved": "17%"}}}, "atoms_in_the_cell": {"B": 12, "O": 62, "Si": 22}, "density_g_per_cm3": 1.957, "youngs_modulus_gpa": 29.586, "mean_coordination": 3.647, "mean_bond_length_angstrom": 1.546, "formation_energy_ev_per_atom": -2.802, "static_dielectric_constant": 3.344, "refractive_index": 1.429, "tauc_gap_ev": 8.074, "bulk_modulus_gpa": 26.254, "shear_modulus_gpa": 11.274, "electronic_dielectric_constant": 2.021, "hse06_gap_between_levels_at_gamma_ev": 7.251, "failures": [], "structure_from_the_learned_potential": {"cubic_cell_side_angstrom": 11.351, "positions_angstrom": {"B": [[5.825, 0.076, 6.153], [8.432, 9.798, 8.976], [7.87, 3.196, 3.108], [10.209, 0.051, 4.1], [2.22, 3.949, 10.439], [9.902, 3.403, 1.351], [7.231, 3.1, 10.949], [10.047, 11.271, 8.407], [10.157, 9.347, 2.627], [1.11, 8.947, 2.135], [0.774, 2.633, 0.55], [2.414, 2.2, 5.956]], "O": [[5.484, 8.759, 4.752], [10.806, 1.287, 4.226], [8.738, 9.243, 7.743], [6.911, 7.033, 3.384], [6.748, 2.481, 2.775], [9.393, 10.868, 5.073], [3.357, 3.608, 11.137], [5.704, 2.59, 8.033], [9.848, 6.992, 7.09], [5.602, 1.352, 5.759], [3.304, 2.086, 6.987], [6.217, 4.998, 8.89], [4.724, 10.651, 6.332], [4.501, 1.87, 1.487], [9.399, 0.656, 7.465], [2.302, 4.749, 9.358], [3.094, 9.76, 4.42], [5.4, 6.304, 5.444], [0.98, 3.498, 10.847], [10.417, 10.644, 2.991], [7.325, 7.105, 8.036], [6.872, 8.807, 1.476], [7.235, 4.263, 0.353], [9.801, 4.529, 0.573], [7.905, 3.931, 4.282], [6.0, 7.319, 10.268], [4.882, 9.138, 8.73], [10.909, 2.509, 1.15], [10.136, 3.467, 5.669], [2.987, 3.829, 2.39], [7.715, 3.058, 9.657], [6.28, 0.011, 1.808], [0.955, 6.177, 7.592], [3.556, 8.378, 6.615], [2.094, 8.041, 2.534], [0.798, 3.66, 3.983], [8.342, 6.579, 1.339], [3.071, 5.113, 4.612], [5.249, 9.819, 11.163], [3.478, 5.457, 7.139], [1.063, 2.167, 6.14], [2.936, 2.467, 4.699], [0.031, 8.319, 9.007], [11.151, 8.649, 1.985], [4.425, 9.542, 2.222], [8.351, 6.023, 10.161], [0.542, 8.774, 6.755], [7.872, 3.879, 7.062], [9.307, 10.737, 9.438], [0.034, 11.024, 8.315], [7.35, 9.485, 9.7], [5.04, 3.843, 5.849], [8.995, 3.112, 2.332], [7.746, 7.764, 5.66], [6.773, 1.951, 0.146], [1.709, 10.211, 2.127], [2.98, 7.269, 8.919], [1.831, 1.924, 1.063], [8.183, 1.766, 5.506], [7.086, 10.949, 6.394], [8.989, 8.694, 2.891], [2.318, 9.783, 8.521]], "Si": [[4.205, 9.369, 5.519], [3.216, 2.773, 1.184], [5.719, 9.914, 1.354], [2.973, 9.425, 2.846], [11.315, 7.449, 7.582], [11.341, 2.627, 4.978], [2.42, 5.896, 8.259], [8.447, 5.374, 0.291], [8.426, 7.777, 7.105], [4.863, 2.465, 6.65], [6.956, 6.344, 9.386], [8.515, 0.346, 6.145], [0.749, 9.586, 8.195], [6.094, 1.6, 1.58], [4.237, 5.233, 5.742], [3.445, 8.649, 8.215], [6.385, 7.426, 4.847], [7.813, 7.774, 2.273], [6.907, 3.622, 8.363], [8.516, 3.327, 5.668], [5.868, 8.925, 9.977], [2.428, 3.802, 3.892]]}}, "structure_relaxed_by_dft": {"cubic_cell_side_angstrom": 11.386, "positions_angstrom": {"B": [[5.878, 0.081, 6.191], [8.443, 9.851, 8.993], [7.865, 3.187, 3.113], [10.284, 11.384, 4.146], [2.167, 4.027, 10.468], [9.929, 3.43, 1.406], [7.289, 3.084, 10.952], [10.068, 11.34, 8.432], [10.18, 9.286, 2.716], [1.11, 8.886, 2.294], [0.773, 2.689, 0.583], [2.436, 2.194, 5.965]], "O": [[5.441, 8.779, 4.74], [10.874, 1.242, 4.226], [8.758, 9.301, 7.755], [6.903, 7.033, 3.422], [6.748, 2.474, 2.753], [9.491, 10.874, 5.154], [3.321, 3.712, 11.156], [5.744, 2.591, 8.05], [9.892, 7.083, 7.007], [5.629, 1.353, 5.784], [3.328, 2.096, 7.001], [6.289, 5.004, 8.879], [4.792, 10.671, 6.391], [4.536, 1.929, 1.379], [9.426, 0.711, 7.495], [2.208, 4.804, 9.366], [3.12, 9.909, 4.466], [5.395, 6.335, 5.493], [0.941, 3.563, 10.912], [10.46, 10.588, 3.057], [7.419, 7.115, 8.058], [6.832, 8.821, 1.526], [7.275, 4.249, 0.321], [9.819, 4.564, 0.633], [7.888, 3.922, 4.292], [6.054, 7.32, 10.273], [4.892, 9.132, 8.757], [10.967, 2.564, 1.234], [10.17, 3.438, 5.617], [3.034, 3.835, 2.401], [7.766, 3.051, 9.658], [6.257, 0.013, 1.778], [0.965, 6.25, 7.538], [3.55, 8.434, 6.635], [2.154, 8.047, 2.715], [0.83, 3.631, 3.975], [8.283, 6.589, 1.335], [3.088, 5.1, 4.638], [5.259, 9.804, 11.19], [3.479, 5.459, 7.171], [1.082, 2.159, 6.137], [2.971, 2.457, 4.706], [0.018, 8.364, 8.969], [11.197, 8.526, 2.182], [4.384, 9.623, 2.208], [8.403, 6.025, 10.195], [0.566, 8.861, 6.729], [7.927, 3.839, 7.058], [9.308, 10.801, 9.45], [0.017, 11.069, 8.329], [7.363, 9.511, 9.712], [5.062, 3.859, 5.884], [9.0, 3.119, 2.354], [7.709, 7.847, 5.685], [6.845, 1.931, 0.123], [1.657, 10.18, 2.2], [2.967, 7.299, 8.931], [1.855, 1.97, 1.047], [8.235, 1.737, 5.458], [7.142, 10.999, 6.423], [8.972, 8.688, 2.893], [2.32, 9.823, 8.544]], "Si": [[4.212, 9.434, 5.555], [3.237, 2.831, 1.147], [5.701, 9.941, 1.352], [2.974, 9.486, 2.914], [11.358, 7.522, 7.524], [0.009, 2.597, 4.962], [2.4, 5.932, 8.259], [8.464, 5.384, 0.298], [8.457, 7.842, 7.097], [4.891, 2.471, 6.671], [7.022, 6.348, 9.396], [8.575, 0.349, 6.167], [0.751, 9.646, 8.192], [6.113, 1.606, 1.537], [4.246, 5.243, 5.776], [3.444, 8.682, 8.241], [6.364, 7.46, 4.871], [7.783, 7.776, 2.293], [6.963, 3.613, 8.363], [8.548, 3.302, 5.647], [5.893, 8.927, 9.997], [2.46, 3.791, 3.897]]}}, "run_times": ["melt and quench on the learned potential PET-MAD-S 1.6, 6 runs (96 to 99 atoms): 2,847 to 3,002 s each on 4 vCPUs (Intel Xeon).", "r²SCAN+rVV10 relaxation in VASP, 6 runs (96 to 99 atoms): 205 to 543 s each on 16 vCPUs (AMD EPYC, Intel Xeon).", "r²SCAN response to a field in VASP, 4 runs (96 to 99 atoms): 680 to 833 s each on 16 vCPUs (AMD EPYC, Intel Xeon).", "r²SCAN response to a field in VASP (again, by damped steps, as the Born charges had missed their sum rule), 3 runs (96 to 99 atoms): 810 to 1,598 s each on 16 vCPUs (AMD EPYC, Intel Xeon).", "r²SCAN+rVV10 force constants in VASP, 4 runs (96 to 99 atoms): 330 to 678 s each on 16 vCPUs (AMD EPYC, Intel Xeon).", "r²SCAN+rVV10 elastic constants in VASP, 5 runs (96 to 99 atoms): 683 to 1,122 s each on 16 vCPUs (AMD EPYC, Intel Xeon).", "HSE06 levels in VASP, 4 runs (96 to 99 atoms): 84 to 115 s each on 16 vCPUs (AMD EPYC, Intel Xeon).", "r²SCAN optical spectrum in VASP, 4 runs (96 to 99 atoms): 266 to 1,040 s each on 16 vCPUs (AMD EPYC, Intel Xeon).", "r²SCAN+rVV10 elastic constants in VASP, with no result: 1,125 s on 16 vCPUs (AMD EPYC)."]}